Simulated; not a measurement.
{"property": "formation energy and charge levels of a defect in a 2D semiconductor or insulator", "host": "monolayer antimonene (buckled honeycomb)", "formula": "Sb", "defect": "an adatom of Ti", "symbol": "Ti_ad", "series": ["Adatoms on monolayer antimonene, with what is put in changing", "Monolayers with Ti as an adatom, with the host changing"], "method": "Plane-wave PAW DFT in our DFT code, on a free-standing monolayer that repeats only in its plane, with no symmetry and no vibrations. r²SCAN+rVV10 made 134 rough relaxations in a cell of 24 sites at one k-point, from different sites, remade bonds, random moves and net spins, and from the lowest neutral shapes among 120 relaxations in the learned potential PET-MAD and in another. r²SCAN+rVV10 relaxed the lowest few at each charge in the main cell of 72 sites at Γ, and HSE06, which has no dispersion here, relaxed the lowest few of those, and each charge's shape at the next. r²SCAN+rVV10 also tried HSE06's lowest. rev-vdW-DF2 relaxed only r²SCAN+rVV10's lowest, or failing that HSE06's. Each of these three functionals has its own lattice, which is held. Forces were brought under 0.025 eV/Å. The charges from −2 to +2 were tried. The screened hybrid is a single point on HSE06's structure. It is r²SCAN with a share of exact exchange that follows the sheet's calculated screening, from 7% at short range to 100% at long range. Spin–orbit coupling is only in the values that name it, which are single points with any moment along the normal. Each listed charge's lowest state in the main cell was tested by our DFT code's search for lower electronic states. A charged cell is corrected to a lone defect by our own form of the dielectric-slab correction (after Komsa and others, Phys. Rev. X 4, 031044), with r²SCAN+rVV10's static polarisabilities and the far atoms' potentials.", "lab_check_and_known_error": "This kind missed its lab check for levels, sites and ionisation energies, and passed it for the type of doping. The levels were measured by tunnelling in Mo and W dichalcogenides on substrates, while these sheets are free, and are themselves uncertain by 0.1 to 0.35 eV. With spin–orbit shifts added, HSE06's one-electron levels missed 21 measured depths by 0.30 eV on average (14% of the gap, against a mark of 10%), mostly by being shallower, and ordered 87% of clearly different pairs rightly. Its charge transition levels missed 12 by 0.29 eV (15%), the screened hybrid's by 0.27 (14%), and both ordered only 55% rightly. HSE06 had the measured type of doping in 24 of 26 cases, and the site, shape or spin in 10 of 14, some of them measured on thicker crystals, and two hosts' ionisation energies missed by 3% on average. Before doubtful measurements were set aside those were 25 of 29, 10 of 15 and, for three hosts, 6%. No formation energy was checked against a measurement. In r²SCAN+rVV10, and mostly in Mo and W dichalcogenides, a cell about twice as large moved formation energies and levels by 0.02 eV on average (under 1% of the mean energy or gap), though a shallow carrier's can move by 0.2. In that functional VASP repeated 49 formation energies to 0.02 eV on average (0.7% of their mean size), and 99 levels to under 0.01 eV (0.3% of the gap). In 59 cases from across this kind, a search with three times the starts found an HSE06 state that was over 0.1 eV lower (4% of a typical gap) at 10 of 195 charges, by up to 0.85 eV, though at none in a Mo or W dichalcogenide.", "definitions": "A defect counts as named while its guests stay near their sites and no other atom leaves its own by most of a bond. Other defects of the same atoms, such as swaps, weren't searched in full. Charge transition levels are thermodynamic, between the lowest shapes and spins found at each charge, and include the weakly screened energy of charging a sheet in vacuum. Of the band gaps, only the screened hybrid's and G₀W₀'s have that energy too, so a level just beyond another method's edge (a negative depth) can be inside a free sheet's gap. The screened hybrid's depths can be a few tenths of an eV too large, as its gap is mostly wider than G₀W₀'s and lacks spin–orbit coupling. A substrate or a dielectric would narrow the gap, and make donors and acceptors shallower. A carrier spreads over the cell if its mean weight on the outer half of the atoms is over 60% of that on all. A charge that is only such a carrier isn't counted, and a method that doesn't hold a charge has no value for its levels. A defect that is positive at mid-gap acts as a donor, and one that is negative as an acceptor, while a neutral one may still be a deep trap. There two charges are given where a level lies within 0.1 eV, and a neutral defect's spread carrier counts as given up. The screening length is 2π times the in-plane polarisability. One-electron levels are Kohn–Sham eigenvalues above that method's valence band, aligned by the far atoms with no charge correction. They're among the ten bands on either side of the last filled one, less those that spread over the cell. Without spin or spin–orbit coupling each holds two electrons. HSE06's solid reservoirs have r²SCAN+rVV10's cells, which are scaled to its own minimum unless they hold layers, chains or molecules. In a limit that is rich in one of the host's elements, the monolayer sets the other's, and no further compound is considered. A method in which the monolayer is unstable against its elements has no such limits. Heights count from the bent sheet, and nearest atoms are in Å from the defect's middle, with z along the normal. Moments are Hirshfeld's. A small v is a vacancy.", "notes": ["Ti_ad(0) is counted, in r²SCAN+rVV10 and the runs that start from it, with a net spin of 0 μB and another shape. There: One Sb lies 1.57 Å outwards and 0.28 Å sideways from a site of Sb, with 1 Ti at 2.60 Å and 1 Sb at 2.81 Å. From it, that site's other neighbours are 2 Sb at 4.62 Å. One Ti lies 0.58 Å inwards and 1.02 Å sideways from a site of Sb, with 6 Sb at 2.60, 2.75 (×2), 2.87 and 3.06 (×2) Å. The sheet bends by 0.4 Å across the cell.", "Ti_ad(-1) bends or strains the whole cell, so its energy depends on the cell's size.", "In HSE06 the level to the charge +2 lies well inside the valence band, and isn't listed.", "In HSE06 the level to the charge -2 lies well inside the conduction band, and isn't listed."], "host_values": {"lattice_constants_Å": {"HSE06": [4.08], "r²SCAN+rVV10": [4.071], "rev-vdW-DF2": [4.098]}, "bonds_in_HSE06_Å": {"Sb–Sb": [2.85]}, "band_gap_eV": {"HSE06": 1.8, "screened hybrid": 2.53, "r²SCAN+rVV10": 1.5, "rev-vdW-DF2": 1.22, "r²SCAN+rVV10 with spin–orbit coupling": 1.23, "G₀W₀ from r²SCAN, on HSE06's structure": 2.48}, "valence_band_from_the_vacuum_eV": {"HSE06": -5.24, "screened hybrid": -5.63, "r²SCAN+rVV10": -5.07, "rev-vdW-DF2": -4.96, "r²SCAN+rVV10 with spin–orbit coupling": -4.8}, "static_screening_length_in_r²SCAN+rVV10_Å": 31.1}, "states": [{"charge": 1, "method": "HSE06", "net_spin_μB": 1, "structure": "One Sb lies 1.28 Å outwards and 0.37 Å sideways from a site of Sb, with 1 Ti at 2.74 Å and 2 Sb at 2.91 Å. One Sb lies 1.28 Å outwards and 0.37 Å sideways from a site of Sb, with 1 Ti at 2.74 Å and 2 Sb at 2.91 Å. One Ti lies 0.80 Å inwards and 1.18 Å sideways from a site of Sb, with 6 Sb at 2.74 (×2) and 2.84 (×4) Å. Those two sites are 2.85 Å apart. The sheet bends by 0.5 Å across the cell.", "largest_moments_μB": ["Ti 0.96"], "Bader_charges_e": ["Sb -0.26", "Sb -0.26", "Ti +1.26"], "charge_correction_eV": 0.6, "nearest_atoms": ["Sb 0.01 1.55 -2.25", "Sb -0.01 -1.55 2.27", "Ti 0.00 0.00 0.01", "Sb 1.87 -2.14 0.12", "Sb -1.87 -2.14 0.11", "Sb -1.87 2.14 -0.11", "Sb 1.87 2.14 -0.09", "Sb -2.06 -4.82 1.07", "Sb 2.05 4.82 -1.06", "Sb -2.05 4.82 -1.07", "Sb 2.05 -4.82 1.08", "Sb -4.27 0.95 -1.08", "Sb 4.27 0.95 -1.05", "Sb 4.27 -0.95 1.09", "Sb -4.28 -0.95 1.06"], "next_states_found": [{"higher_by_eV": {"HSE06": 0.59}, "net_spin_μB": 1, "structure": "One Sb lies 1.48 Å outwards and 1.04 Å sideways from a site of Sb, with 1 Ti at 2.68 Å and 2 Sb at 2.86 and 3.04 Å. From it, that site's other neighbours are 2 Sb at 4.42 and 4.93 Å. One Ti lies 0.58 Å inwards and 0.97 Å sideways from a site of Sb, with 7 Sb at 2.68, 2.70, 2.74, 2.93, 2.99, 3.15 and 3.47 Å. The sheet bends by 0.6 Å across the cell."}]}, {"charge": 0, "method": "HSE06", "net_spin_μB": 2, "structure": "One Sb lies 1.01 Å outwards and 0.68 Å sideways from a site of Sb, with 1 Ti at 2.71 Å and 2 Sb at 2.92 and 2.95 Å. One Sb lies 1.01 Å outwards and 0.67 Å sideways from a site of Sb, with 1 Ti at 2.71 Å and 2 Sb at 2.92 and 2.95 Å. One Ti lies 0.80 Å inwards and 1.18 Å sideways from a site of Sb, with 6 Sb at 2.71 (×2), 2.94 (×2) and 2.99 (×2) Å. Those two sites are 2.85 Å apart. The sheet bends by 0.5 Å across the cell.", "largest_moments_μB": ["Ti 1.53", "Sb 0.08", "Sb 0.08"], "Bader_charges_e": ["Sb -0.33", "Sb -0.33", "Ti +1.14"], "nearest_atoms": ["Sb -0.05 1.85 -1.99", "Sb 0.05 -1.85 1.98", "Ti 0.00 0.00 0.00", "Sb 1.92 2.22 0.14", "Sb -1.92 -2.23 -0.15", "Sb -1.93 2.27 0.25", "Sb 1.93 -2.27 -0.26", "Sb -2.10 4.77 -1.12", "Sb 2.10 -4.77 1.11", "Sb 2.09 4.78 -1.11", "Sb -2.09 -4.78 1.10", "Sb 4.19 -1.04 0.94", "Sb -4.19 1.04 -0.95", "Sb -4.21 -1.02 1.03", "Sb 4.21 1.02 -1.04"], "next_states_found": [{"higher_by_eV": {"HSE06": 0.18}, "net_spin_μB": 0, "structure": "One Sb lies 1.19 Å outwards and 0.42 Å sideways from a site of Sb, with 1 Ti at 2.69 Å and 2 Sb at 2.92 Å. One Sb lies 1.19 Å outwards and 0.42 Å sideways from a site of Sb, with 1 Ti at 2.70 Å and 2 Sb at 2.91 Å. One Ti lies 0.80 Å inwards and 1.18 Å sideways from a site of Sb, with 6 Sb at 2.70 (×2) and 2.79 (×4) Å. Those two sites are 2.85 Å apart. The sheet bends by 0.5 Å across the cell."}, {"higher_by_eV": {"HSE06": 0.31}, "net_spin_μB": 0, "structure": "One Sb lies 1.58 Å outwards and 0.27 Å sideways from a site of Sb, with 1 Ti at 2.58 Å and 1 Sb at 2.81 Å. From it, that site's other neighbours are 2 Sb at 4.60 Å. One Ti lies 0.58 Å inwards and 0.98 Å sideways from a site of Sb, with 6 Sb at 2.58, 2.75 (×2), 2.85 and 3.09 (×2) Å. The sheet bends by 0.4 Å across the cell."}]}, {"charge": -1, "method": "HSE06", "net_spin_μB": 1, "structure": "One Sb lies 1.26 Å outwards and 0.59 Å sideways from a site of Sb, with 1 Ti at 2.61 Å and 1 Sb at 2.87 Å. From it, that site's other neighbours are 2 Sb at 4.48 and 4.69 Å. One Ti lies 0.82 Å inwards and 0.98 Å sideways from a site of Sb, with 6 Sb at 2.61, 2.75, 2.78, 3.05, 3.14 and 3.27 Å. The sheet bends by 0.6 Å across the cell.", "largest_moments_μB": ["Ti 0.99", "Sb -0.14"], "Bader_charges_e": ["Sb -0.54", "Ti +1.22"], "charge_correction_eV": 0.62, "nearest_atoms": ["Sb 0.53 0.48 -1.79", "Ti -0.53 -0.48 0.39", "Sb 2.17 0.94 0.52", "Sb -2.03 1.37 1.77", "Sb 0.49 -2.77 1.59", "Sb -3.59 -0.10 -0.20", "Sb -1.60 -3.49 -0.27", "Sb 2.44 3.45 -0.78", "Sb -1.66 3.14 -0.40", "Sb 2.25 -3.52 -0.50", "Sb -3.76 -2.50 1.32", "Sb 4.45 -0.12 -0.83"], "next_states_found": [{"higher_by_eV": {"HSE06": 0.1}, "net_spin_μB": 1, "structure": "One Sb lies 0.94 Å outwards and 0.71 Å sideways from a site of Sb, with 1 Ti at 2.68 Å and 2 Sb at 2.96 Å. One Sb lies 0.94 Å outwards and 0.70 Å sideways from a site of Sb, with 1 Ti at 2.68 Å and 2 Sb at 2.95 Å. One Ti lies 0.80 Å inwards and 1.18 Å sideways from a site of Sb, with 6 Sb at 2.68 (×2) and 2.93 (×4) Å. Those two sites are 2.85 Å apart. The sheet bends by 0.5 Å across the cell."}, {"higher_by_eV": {"HSE06": 0.23}, "net_spin_μB": 3, "structure": "One Sb lies 1.46 Å outwards and 1.09 Å sideways from a site of Sb, with 1 Ti at 2.70 Å and 2 Sb at 2.86 and 2.97 Å. From it, that site's other neighbours are 2 Sb at 4.53 and 5.05 Å. One Ti lies 0.69 Å inwards and 0.66 Å sideways from a site of Sb, with 6 Sb at 2.70, 2.78, 2.87, 2.90, 3.29 and 3.42 Å. Of the host's atoms, these have drawn apart: Sb–Sb from 2.85 to 4.04 Å. The sheet bends by 0.5 Å across the cell."}]}], "lowest_neutral_shapes_of_the_search": [{"method": "r²SCAN+rVV10, roughly, in the small cell", "above_the_lowest_eV": 0.0, "net_spin_μB": 0, "structure": "One Sb lies 1.52 Å outwards and 0.37 Å sideways from a site of Sb, with 1 Ti at 2.60 Å and 1 Sb at 2.83 Å. From it, that site's other neighbours are 2 Sb at 4.53 and 4.63 Å. One Ti lies 0.56 Å inwards and 1.09 Å sideways from a site of Sb, with 6 Sb at 2.60, 2.75 (×2), 2.95 and 3.04 (×2) Å. The sheet bends by 0.2 Å across the cell."}, {"method": "r²SCAN+rVV10, roughly, in the small cell", "above_the_lowest_eV": 0.14, "net_spin_μB": 2, "structure": "One Sb lies 1.01 Å outwards and 0.68 Å sideways from a site of Sb, with 1 Ti at 2.69 Å and 2 Sb at 2.93 and 2.97 Å. One Sb lies 1.01 Å outwards and 0.71 Å sideways from a site of Sb, with 1 Ti at 2.70 Å and 2 Sb at 2.93 and 2.97 Å. One Ti lies 0.80 Å inwards and 1.17 Å sideways from a site of Sb, with 6 Sb at 2.70 (×2), 2.93 (×2) and 2.96 (×2) Å. Those two sites are 2.85 Å apart. The sheet bends by 0.2 Å across the cell."}, {"method": "r²SCAN+rVV10, roughly, in the small cell", "above_the_lowest_eV": 0.17, "net_spin_μB": 2, "structure": "One Sb lies 1.31 Å outwards and 1.02 Å sideways from a site of Sb, with 1 Ti at 2.68 Å and 2 Sb at 2.92 and 3.05 Å. From it, that site's other neighbours are 2 Sb at 4.38 and 4.86 Å. One Ti lies 0.71 Å inwards and 1.06 Å sideways from a site of Sb, with 7 Sb at 2.68, 2.70, 2.77, 3.03, 3.10, 3.23 and 3.53 Å. The sheet bends by 0.3 Å across the cell."}, {"method": "r²SCAN+rVV10, roughly, in the small cell", "above_the_lowest_eV": 0.37, "net_spin_μB": 0, "structure": "One Ti lies 0.76 Å from the sheet's middle plane, in line with a site of Sb on the sheet's far side along the normal, with 4 Sb at 2.57, 2.70 and 2.75 (×2) Å. Of the host's atoms, these have drawn apart: Sb–Sb from 2.86 to 4.32 Å and Sb–Sb from 2.86 to 4.38 Å. The sheet bends by 0.4 Å across the cell."}], "run_times": ["r²SCAN+rVV10 single point in our DFT code (24 atoms): 11 s on 4 vCPUs (AMD EPYC).", "r²SCAN+rVV10 rough relaxations of the search, up to eight in turn, in our DFT code, 27 runs (25 atoms): 43 to 3,468 s each on 4 vCPUs (AMD EPYC, Intel Xeon).", "relaxations with a learned potential, and not DFT (25 atoms): 18 s on one shared H100.", "relaxations with the learned potential PET-MAD, and not DFT (25 atoms): 73 s on 16 vCPUs (Intel Xeon).", "r²SCAN+rVV10 single point in our DFT code, 7 runs (72 to 73 atoms): 31 to 121 s each on 16 vCPUs (AMD EPYC, Intel Xeon).", "r²SCAN+rVV10 relaxation in our DFT code, 19 runs (73 atoms): 81 to 626 s each on 16 vCPUs (AMD EPYC, Intel Xeon, Intel Xeon 6975P-C, Intel Xeon Platinum 8488C).", "HSE06 single point in our DFT code (72 atoms): 15 s on one H200.", "HSE06 relaxation in our DFT code, 17 runs (73 atoms): 170 to 2,200 s each on 16 vCPUs (AMD EPYC, AMD EPYC 9755, Intel Xeon).", "HSE06 search for a lower electronic state in our DFT code, 7 runs (73 atoms): 33 to 175 s each on one H100.", "r²SCAN+rVV10 search for a lower electronic state in our DFT code, 8 runs (73 atoms): 229 to 770 s each on 16 vCPUs (AMD EPYC, Intel Xeon).", "screened hybrid single point in our DFT code (72 atoms): 30 s on one H200.", "screened hybrid single point with a search for a lower electronic state in our DFT code, 5 runs (73 atoms): 51 to 157 s each on one H100.", "rev-vdW-DF2 single point in our DFT code (72 atoms): 29 s on 16 vCPUs (AMD EPYC).", "rev-vdW-DF2 relaxation with a search for a lower electronic state in our DFT code, 5 runs (73 atoms): 113 to 769 s each on 16 vCPUs (AMD EPYC, Intel Xeon).", "r²SCAN+rVV10 spin–orbit single point in our DFT code (72 atoms): 15 s on one H200.", "r²SCAN+rVV10 spin–orbit single point with a search for a lower electronic state in our DFT code, 5 runs (73 atoms): 17 to 30 s each on one H100."]}